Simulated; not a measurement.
{"series": "Core levels after a step on several surfaces: Ni(acac)₂ binds at X–H and loses acac as Hacac", "what_changes": "the surface", "about": "These values are gathered from the members' own records, and the series may have further members that aren't given here. A pair of members is compared in the methods that have both. The methods disagree on it if two put it in opposite orders, each by more than any stated margin, and it's otherwise too close to tell if one is within that margin. Signs are counted likewise. A percentage is null where the mean size is within the margin. Agreement between methods doesn't show that they're right.", "quantities": [{"quantity": "O 1s binding energy from the clean face's vacuum level, in eV", "methods_and_checks": ["Plane-wave PAW DFT in VASP 6.6.1, as the difference of total energies with and without a core hole, corrected on a surface for the hole's periodic images. Each functional takes the same structure, which r²SCAN+rVV10 in our DFT code relaxed, mostly from a learned potential's proposal. Each element's binding energies are tied to one measured line, so the functionals' agreement on their size shows little, and it's their changes between members that test them. The runs have a frozen core, and on our test molecules r²SCAN's 2p shifts of Al, Si, P and S were on average 6 to 7% larger than all-electron PySCF's, by up to 0.6 eV, and some metals' were off by as large a share or more. A small shift whose initial- and final-state parts nearly cancel can be off by a larger one. A member with unlike atoms of an element gives the sort that its note names. Unless the quantity names an element, that atom can be of another element from one member to the next, as the one that binds comes first. Outside metals each face has its own zero, its vacuum level, so a change of binding energy between faces includes that of their potentials, and spectra wouldn't show it as it stands. Members can differ in their site and coverage, and their own records have the known errors."], "members": [{"member": "Si(100)-(2×1), with one H on each dimer atom", "note": "1s of O in C5H7NiO2, bonded to C and Ni; its sort is unchecked against measurements", "r²SCAN": 535.8, "HSE06": 535.73, "PBEsol": 535.87}, {"member": "α-cristobalite SiO₂(101) with 4.9 single silanols per nm²", "note": "1s of O in C5H7NiO2, bonded to C and Ni; its sort is unchecked against measurements", "r²SCAN": 537.55, "HSE06": 537.53, "PBEsol": 537.56}], "agreement": {"margin": 0.1, "all methods": {"on_each_member's_sign": {"agree": 2, "disagree": 0}, "on_each_pair's_order": {"agree": 1, "disagree": 0}}, "HSE06 against r²SCAN": {"on_each_member's_sign": {"agree": 2, "disagree": 0}, "on_each_pair's_order": {"agree": 1, "disagree": 0}, "mean_difference": -0.045, "mean_absolute_difference_as_percent_of_the_mean_size": 0.0, "mean_absolute_difference_in_changes_between_members_as_percent_of_their_mean_size": 2.9}, "PBEsol against r²SCAN": {"on_each_member's_sign": {"agree": 2, "disagree": 0}, "on_each_pair's_order": {"agree": 1, "disagree": 0}, "mean_difference": 0.04, "mean_absolute_difference_as_percent_of_the_mean_size": 0.0, "mean_absolute_difference_in_changes_between_members_as_percent_of_their_mean_size": 3.4}}}, {"quantity": "C 1s binding energy from the clean face's vacuum level, in eV", "methods_and_checks": ["Plane-wave PAW DFT in VASP 6.6.1, as the difference of total energies with and without a core hole, corrected on a surface for the hole's periodic images. Each functional takes the same structure, which r²SCAN+rVV10 in our DFT code relaxed, mostly from a learned potential's proposal. Each element's binding energies are tied to one measured line, so the functionals' agreement on their size shows little, and it's their changes between members that test them. The runs have a frozen core, and on our test molecules r²SCAN's 2p shifts of Al, Si, P and S were on average 6 to 7% larger than all-electron PySCF's, by up to 0.6 eV, and some metals' were off by as large a share or more. A small shift whose initial- and final-state parts nearly cancel can be off by a larger one. A member with unlike atoms of an element gives the sort that its note names. Unless the quantity names an element, that atom can be of another element from one member to the next, as the one that binds comes first. Outside metals each face has its own zero, its vacuum level, so a change of binding energy between faces includes that of their potentials, and spectra wouldn't show it as it stands. Members can differ in their site and coverage, and their own records have the known errors."], "members": [{"member": "Si(100)-(2×1), with one H on each dimer atom", "note": "1s of C in C5H7NiO2, bonded to O and 2 C; its own record has a doubt; its sort is unchecked against measurements. Its energy was slow to settle, probably as electrons drifted into a level that the hole pulls down, so every functional's value may include some or all of that transfer.", "HSE06": 291.06, "PBEsol": 290.7}, {"member": "α-cristobalite SiO₂(101) with 4.9 single silanols per nm²", "note": "1s of C in C5H7NiO2, bonded to O and 2 C; its sort is unchecked against measurements", "r²SCAN": 292.69, "HSE06": 292.98, "PBEsol": 292.5}]}, {"quantity": "shift from the substrate's own line, of a surface atom that the species has changed, in eV", "methods_and_checks": ["Plane-wave PAW DFT in VASP 6.6.1, as the difference of total energies with and without a core hole, corrected on a surface for the hole's periodic images. Each functional takes the same structure, which r²SCAN+rVV10 in our DFT code relaxed, mostly from a learned potential's proposal. Each element's binding energies are tied to one measured line, so the functionals' agreement on their size shows little, and it's their changes between members that test them. The runs have a frozen core, and on our test molecules r²SCAN's 2p shifts of Al, Si, P and S were on average 6 to 7% larger than all-electron PySCF's, by up to 0.6 eV, and some metals' were off by as large a share or more. A small shift whose initial- and final-state parts nearly cancel can be off by a larger one. A member with unlike atoms of an element gives the sort that its note names. Unless the quantity names an element, that atom can be of another element from one member to the next, as the one that binds comes first. Outside metals each face has its own zero, its vacuum level, so a change of binding energy between faces includes that of their potentials, and spectra wouldn't show it as it stands. Members can differ in their site and coverage, and their own records have the known errors."], "members": [{"member": "Si(100)-(2×1), with one H on each dimer atom", "note": "2p3/2 of surface Si bonded to 3 Si, and to Ni of the species; its sort is unchecked against measurements", "r²SCAN": -0.08, "HSE06": -0.06, "PBEsol": -0.04}, {"member": "α-cristobalite SiO₂(101) with 4.9 single silanols per nm²", "note": "1s of surface O bonded to Si, and to Ni of the species; its sort is unchecked against measurements", "r²SCAN": -2.04, "HSE06": -2.0, "PBEsol": -2.01}], "agreement": {"margin": 0.1, "all methods": {"on_each_member's_sign": {"agree": 1, "disagree": 0, "too_close_to_tell": 1}, "on_each_pair's_order": {"agree": 1, "disagree": 0}}, "HSE06 against r²SCAN": {"on_each_member's_sign": {"agree": 1, "disagree": 0, "too_close_to_tell": 1}, "on_each_pair's_order": {"agree": 1, "disagree": 0}, "mean_difference": 0.03, "mean_absolute_difference_as_percent_of_the_mean_size": 2.8, "mean_absolute_difference_in_changes_between_members_as_percent_of_their_mean_size": 1.0}, "PBEsol against r²SCAN": {"on_each_member's_sign": {"agree": 1, "disagree": 0, "too_close_to_tell": 1}, "on_each_pair's_order": {"agree": 1, "disagree": 0}, "mean_difference": 0.035, "mean_absolute_difference_as_percent_of_the_mean_size": 3.3, "mean_absolute_difference_in_changes_between_members_as_percent_of_their_mean_size": 0.5}}}]}